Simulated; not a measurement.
{"formula": "LaPd4Ga2Al", "space_group": "R-3m", "property": "electric field gradients and quadrupole couplings", "method": {"name": "r²SCAN", "program": "our DFT code", "known_error": "In our tests on 74 crystals, 83 quadrupole couplings of various elements lay typically 10% from the measured ones, and within 25% four times in five, though small ones can be far off."}, "notes": ["The gradients are for atoms at rest. Vzz is the tensor's principal value of largest size. A coupling is the size of eQVzz/h, for the isotope's tabulated quadrupole moment Q (Stone, IAEA, INDC(NDS)-0833, 2021). A site's number counts its element's sites in the structure's order."], "caution": "Some of these results are doubtful; see the notes after them.", "values": {"sites": {"La": {"Vzz_1e21_V_per_m2": -7.61, "asymmetry": 0.0, "isotope": "139La", "quadrupole_coupling_size_MHz": 37.9, "highest_NQR_line_MHz": 8.13}, "Pd1": {"Vzz_1e21_V_per_m2": null}, "Pd2": {"Vzz_1e21_V_per_m2": 3.71, "asymmetry": 0.0, "isotope": "105Pd", "quadrupole_coupling_size_MHz": 59.2, "highest_NQR_line_MHz": 17.8}, "Ga": {"Vzz_1e21_V_per_m2": 4.89, "asymmetry": 0.0, "isotope": "69Ga", "quadrupole_coupling_size_MHz": 20.2, "highest_NQR_line_MHz": 10.1}, "Al": {"Vzz_1e21_V_per_m2": 0.27, "asymmetry": 0.0, "Vzz_axis": "along c (towards a neighbouring Pd)", "isotope": "27Al", "quadrupole_coupling_size_MHz": 0.953, "highest_NQR_line_MHz": 0.286}}}, "structure": {"cell": {"a": 4.302, "c": 26.456}, "sites": [["La", "3a", 0, 0, 0], ["Pd", "6c", 0, 0, 0.1367], ["Pd", "6c", 0, 0, 0.4061], ["Ga", "6c", 0, 0, 0.2397], ["Al", "3b", 0, 0, 0.5]], "relaxed_in": "r²SCAN", "starting_structure": "a calculated one from the Alexandria database"}, "ground_state": {"method": "r²SCAN", "program": "our DFT code", "energy_above_hull_meV_per_atom": 61, "magnetic_order": "none"}, "notes_on_the_results": {"notes": ["In 10²¹ V/m², Vzz comes out as +0.37 (asymmetry 0.00) at Pd1. That isn't given as a value, since it changes much with the k-points.", "At Al, a coarser mesh of k-points changes the gradient by 7%.", "By Löwdin's projections, Al's p orbital along the axis of Vzz holds 0.66 electrons, and the two across it 0.73 each on average. These counts move charge from anions to cations, so they compare only between sites with like neighbours, and to about 0.03 electron. In our tests an imbalance of under 0.2 electron followed the gradient poorly.", "The gradient at Pd2 is what is left of large parts that cancel. In our repeats of gradients over 0.3 × 10²¹ V/m² that passed our other checks, our DFT code's and VASP's sizes differed by over a quarter at 3 of 36 sites of Pd and 12 of 55 of Pt.", "At La, Pd2 and Ga, a coarser mesh of k-points may change the gradient by up to a quarter, or by 0.04 × 10²¹ V/m² where it is small."]}, "run_times": {"this_property": ["Our DFT code, r²SCAN single point with electric field gradients (8 atoms, 3,200 k-points): 16 s on 16 vCPUs (AMD EPYC).", "Our DFT code, r²SCAN single point with electric field gradients (8 atoms, 1,350 k-points): 31 s on 4 vCPUs (Intel Xeon).", "Our DFT code, r²SCAN single point (8 atoms, 722 k-points): 27 s on 4 vCPUs (Intel Xeon).", "Together these used 8.1 vCPU-minutes."]}}